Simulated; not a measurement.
{"formula": "ScPd2AgAl2", "space_group": "P-3m1", "property": "plasma frequency and Fermi velocity", "method": {"name": "r²SCAN", "program": "The DFT code and BoltzTraP2 26.3.1", "known_error": "In our tests on 28 metals, its plasma frequencies missed the measured ones by 13% in the median and were mostly too high, most of all in the magnets Fe and FeSn, at 1.7 and 2.6 times the measured."}, "notes": ["BoltzTraP2 interpolated the bands from 231 irreducible k-points. The sums over the Fermi surface are at 300 K, without spin–orbit coupling. The plasma frequency is Drude's, unscreened. All electrons are taken to have one mean free path λ, which isn't calculated. Correlations that make electrons heavier are left out."], "structure": {"cell": {"a": 4.397, "c": 5.864}, "sites": [["Sc", "1a", 0, 0, 0], ["Pd", "2d", "1/3", "2/3", 0.2525], ["Ag", "1b", 0, 0, 0.5], ["Al", "2d", "1/3", "2/3", 0.7052]], "relaxed_in": "r²SCAN", "starting_structure": "a calculated one from the Alexandria database"}, "values": {"plasma_frequency_eV": 5.65, "rms_fermi_velocity_1e5_m_per_s": 6.97, "resistivity_times_mean_free_path_1e-16_ohm_m2": 11.1, "lowest_plasma_frequency_eV": 4.78, "highest_plasma_frequency_eV": 6.04, "resistivity_times_mean_free_path_along_best_axis_1e-16_ohm_m2": 9.91, "resistivity_times_mean_free_path_along_worst_axis_1e-16_ohm_m2": 14.6}, "ground_state": {"method": "r²SCAN", "program": "dft", "energy_above_hull_meV_per_atom": 83, "magnetic_order": "none"}, "notes_on_the_results": {"notes": ["The plasma frequency is 6.04 eV in the ab plane and 4.78 along c, with a root mean square of 5.65. On their own k-mesh, these sums have 0.41 states per eV and atom at the Fermi level.", "The resistivity times λ is 9.91 × 10⁻¹⁶ Ω m² in the ab plane and 14.6 along c, with a harmonic mean of 11.1."]}, "run_times": {"this_property": ["r²SCAN single point with band energies, 3 runs (6 atoms, 525 k-points): from 12 s (bands at 231 k-points) to 17 s (bands at 320 k-points) on 4 vCPUs (AMD EPYC), summing to 42 s.", "BoltzTraP2, band interpolation and Boltzmann transport, 2 runs (6 atoms, 6 bands): 8 s (231 irreducible k-points) and 9 s (98 irreducible k-points) on 4 vCPUs (AMD EPYC).", "Together these used 3.9 vCPU-minutes."]}}